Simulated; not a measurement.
{"formula": "Tb2SiO4Se", "space_group": "Pbcm", "property": "relaxed structure and formation energy", "method": {"name": "r²SCAN", "program": "our DFT code", "known_error": "On compounds of trivalent lanthanides with 4f in the core in our tests, it missed measured volumes by 1.5% and five formation enthalpies by 0.1 eV per atom on average. Its competing phases and elements may have used one too. Put on one zero, their energies agreed within 0.13 meV per atom in nine of ten, but about one magnetic run in fifty ended in another state."}, "notes": ["A learned potential took the relaxation's first steps, and DFT finished it. No distortion of lower symmetry was looked for, except any that an order of spins or orbitals brings, so the crystal may be unstable against one.", "The hull is built from a list of measured and predicted phases of these elements, in the same method. Most of those were relaxed by a learned potential and then loosely by DFT, which in a few left the potential's cell as it was.", "A label such as Tb1 counts that element's sites, in the structure's order.", "Our list of phases has no other structure of this formula, so none was compared.", "Tb is calculated as trivalent, with its 4f electrons held in the core, so their moment and levels are left out. Its PAW file is pslibrary's, regenerated with an added f projector that was set by agreement with VASP.", "Holding 4f in the core leaves false steps in formation energy from one lanthanide to the next. In our tests against measurement, and relative to La₂O₃, the sesquioxides in plain r²SCAN are bound too weakly by 0.4 eV for each Pr, 0.25 for Nd and 0.1 for Sm, and too strongly by up to 0.1 for Tb to Er and 0.2 for Tm. Gd's and Lu's, with 4f in the valence, are 0.15 and 0.2 too weak on that scale. The steps are smaller in alloys. The energy above the hull mostly cancels these steps. A frozen 4f shell overstates the lanthanides' contraction. In our r²SCAN tests against measured cells, insulators' volumes were typically 2% too large with Pr or Nd and 1 to 2% too small with Dy to Tm, against 0.5% too large with Y, La or Lu. Tb's filled 4f level can really lie above the anions' bands, and narrow the gap greatly. Tb₂O₃'s measured optical gap is 3.8 eV (quoted by Gillen et al., arXiv:1208.0503), while in our test HSE06 gave 5.1 with Tb's 4f shell frozen.", "The gap in r²SCAN is usually too narrow, unless a real 4f level lies inside it."], "structure": {"cell": {"a": 6.026, "b": 6.965, "c": 10.8}, "sites": [["Tb", "4c", 0.1079, 0.25, 0], ["Tb", "4d", 0.3691, 0.5302, 0.25], ["Si", "4c", 0.6122, 0.25, 0], ["O", "8e", 0.2254, 0.57, 0.0321], ["O", "8e", 0.4465, 0.239, 0.62], ["Se", "4d", 0.0763, 0.8773, 0.25]], "relaxed_in": "r²SCAN", "before_relaxation": {"source": "a measured one from the Crystallography Open Database", "space_group": "Pbcm", "cell": {"a": 6.039, "b": 6.986, "c": 10.813}, "sites": [["Tb", "4c", 0.1075, 0.25, 0], ["Tb", "4d", 0.3689, 0.5304, 0.25], ["Si", "4c", 0.6127, 0.25, 0], ["O", "8e", 0.2265, 0.5707, 0.031], ["O", "8e", 0.4458, 0.2389, 0.6207], ["Se", "4d", 0.077, 0.8778, 0.25]]}}, "values": {"formation_energy_eV_per_atom": -3.323, "energy_above_hull_meV_per_atom": 0, "band_gap_eV": 3.17, "gap_is_direct": true, "least_direct_gap_eV": 3.17, "density_g_per_cm3": 7.16, "volume_Å3_per_atom": 14.17, "magnetic_order_without_4f_moments": "none", "dimensions_of_bonding": 3, "is_polar": false, "nearest_neighbours_Å": {"Si–O": 1.63, "Tb–O": 2.36, "Tb–Se": 2.89}, "neighbours": {"Tb1": "6 O (2 at 2.36, 2 at 2.39 and 2 at 2.42 Å), 2 Si at 2.99 and 3.04 Å and 2 Se at 3.05 Å [2 more Se at 3.75 Å]", "Tb2": "6 O (2 at 2.39, 2 at 2.41 and 2 at 2.52 Å), 3 Se (1 at 2.89, 1 at 2.99 and 1 at 3.51 Å) and 2 Si at 3.11 Å", "Si": "4 O (2 at 1.63 and 2 at 1.64 Å) [SiO₄ tetrahedron, angles 104 to 120°]", "O1": "1 Si at 1.63 Å and 3 Tb (1 at 2.36, 1 at 2.39 and 1 at 2.52 Å)", "O2": "1 Si at 1.64 Å and 3 Tb (1 at 2.39, 1 at 2.41 and 1 at 2.42 Å)", "Se": "5 Tb (4 at 2.89 to 3.05 and 1 at 3.51 Å)"}, "shortest_distances_of_other_pairs_Å": {"Tb–Tb": 3.68, "Si–Si": 3.74}, "lowest_mixture_of_other_formulas": [{"formula": "Tb2Si2O7", "space_group": "P-1", "share_of_atoms": 0.688, "formation_energy_eV_per_atom": -3.51, "structure_is_from": "the Materials Project"}, {"formula": "Tb2Se3", "space_group": "Fddd", "share_of_atoms": 0.156, "formation_energy_eV_per_atom": -2.201, "structure_is_by_analogy": true}, {"formula": "Tb2O2Se", "space_group": "P-3m1", "share_of_atoms": 0.156, "formation_energy_eV_per_atom": -3.445, "structure_is_from": "the Materials Project"}], "energy_above_that_mixture_meV_per_atom": -28}, "measured": ["Measured at 153 K: a = 6.039 Å, b = 6.986 Å and c = 10.813 Å (Ijjaali et al., Zeitschrift für Kristallographie - New Crystal Structures, 2002; COD 8100649). The relaxed volume is 0.6% smaller. In the measured cell, the relaxed fractional coordinates put every atom within 0.02 Å of its measured place.", "Measured: volume 14.25 Å³/atom (153 K, diffraction)."], "notes_on_the_results": {"notes": ["Through its 6 O and 2 Se, Tb1 shares faces with 2 Tb, edges with 4 Tb and 2 Si, and corners with 6 Tb and 2 Si. Through its 6 O and 3 Se, Tb2 shares faces with 4 Tb, edges with 2 Tb and 2 Si, and corners with 8 Tb and 2 Si. Through its 4 O, Si shares edges with 4 Tb, and corners with 4 Tb.", "The formation energy is relative to hcp Tb (taken without spin, though weak 5d moments would lower that metal by about 20 meV per atom in r²SCAN with 4f frozen), diamond Si, O₂ molecules and trigonal Se.", "The relaxed crystal is itself among the listed phases, one from the Materials Project, and the Materials Project or the COD lists a sample in its space group.", "No moments survive from a start with parallel spins.", "The band gap is direct, at Γ. The conduction bands are as low at the zone-boundary point k = (0.5, 0, 0), to within 0.01 eV. Here k is in the reciprocal axes of the conventional cell."]}, "run_times": {"relaxation_and_ground_state": ["The learned potential PET-OMat, first guess at the structure, which DFT may not use (32 atoms): 10 s on 4 vCPUs (AMD EPYC).", "Our DFT code, r²SCAN single point (32 atoms, 24 k-points, spin-polarised): 41 s on 4 vCPUs (AMD EPYC).", "Our DFT code, r²SCAN single point (32 atoms, 90 k-points): 14 s on 16 vCPUs (AMD EPYC).", "Our DFT code, r²SCAN relaxation (32 atoms, 24 k-points, 6 steps): 19 s on 16 vCPUs (AMD EPYC).", "Our DFT code, r²SCAN single point with band energies, 2 runs (32 atoms, 24 k-points): 16 s (bands at 18 k-points) and 29 s (bands at 57 k-points) on 16 vCPUs.", "Together these used 24 vCPU-minutes."]}}